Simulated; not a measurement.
{"formula": "Ba2LaCr2TaO8", "space_group": "P4/mmm", "property": "magnetocrystalline anisotropy and orbital moments", "method": {"name": "r²SCAN with spin–orbit coupling, in the projected form, by second variation", "program": "dft", "known_error": "Our tests hardly cover such a crystal, and so don't give its error. r²SCAN has no unique form for spins that can tilt. On 60 random magnets with small cells, in the DFT code but with older PAW data and coarser k-meshes, the spin–orbit part in its multicollinear form, which we trust less, differed from the projected form's by a median of 21%, and had the other sign for 6. In the projected form, second variation came within 10% of self-consistent runs for 56 of the 58 of those that had both."}, "notes": ["Spin–orbit coupling is added to the collinear state by second variation. In r²SCAN the spin moments within atomic spheres are Cr ±2.73 μB. This calculation leaves out the U, so its moments and gap differ from the ground state's. Without spin–orbit coupling, and on a rough k-mesh, the gap is about 0.2 eV.", "With so heavy an element, second variation can be a third off a self-consistent result.", "The anisotropy is for 0 K, and includes the dipolar energy. We haven't tested the orbital moments against measurements.", "The remaining notes are on the crystal's structure and ground state.", "In our tests on oxides, the gap in r²SCAN with a U missed measured ones by 0.5 eV on average, and was about as often too wide as too narrow.", "r²SCAN+U can choose the wrong magnetic order, or give one to a crystal that really has none."], "caution": "Some of these results are doubtful; see the notes after them.", "structure": {"cell": {"a": 4.01, "c": 11.909}, "sites": [["Ba", "2g", 0, 0, 0.3072], ["La", "1a", 0, 0, 0], ["Cr", "2h", 0.5, 0.5, 0.1409], ["Ta", "1d", 0.5, 0.5, 0.5], ["O", "2e", 0, 0.5, 0.5], ["O", "2h", 0.5, 0.5, 0.3355], ["O", "4i", 0, 0.5, 0.135]], "relaxed_in": "r²SCAN+U (U = 1 eV on Cr)", "starting_structure": "a calculated one from the Open Quantum Materials Database"}, "values": {"anisotropy_constant_MJ_per_m3": 0.42, "anisotropy_energy_meV_per_magnetic_atom": 0.25, "easy_axis": "c", "direction_is_clear_of_the_known_error": null, "orbital_moments_μB": {"spins along c": {"Cr": -0.025}, "spins along a": {"Cr": -0.013}}}, "ground_state": {"method": "r²SCAN+U", "program": "dft", "energy_above_hull_meV_per_atom": 34, "magnetic_order": "antiferromagnetic"}, "notes_on_the_results": {"notes": ["In the calculated order, spins are opposed in all of the Cr–Cr pairs at 3.35 Å and in all at 4.01 Å. The real crystal's pattern can be another.", "These values may be far off, even in sign, since it is an insulator whose Cr has 3 of one spin's d orbitals, and none of the other's, over 80% full, but doesn't lie in an octahedron of anions.", "The easy axis comes out as c. Spins at right angles to it, along a, cost 0.253 meV per magnetic atom more, so K = 0.42 MJ/m³. In our tests on insulators semilocal functionals have missed by as much as this K, so which direction is easiest is in some doubt.", "In meV per magnetic atom, the energy along a less that along c is made of +0.262 from spin–orbit coupling in second variation and −0.009 from the dipolar fields between the atoms (without a sample's shape). Half the change in each element's spin–orbit energy is Ba −0.003, La −0.009, Cr +0.251, Ta +0.026, O −0.001. That splits what two elements cause together equally between them, and would add up to the first part if second order were exact.", "Orbital moments are means over a site's atoms, projected on orthogonalised (Löwdin) atomic orbitals, in second variation, and positive where parallel to the atom's spin.", "The dipolar part is summed over the spin density of the run without spin–orbit coupling. It leaves out each atom's field on itself, taking an atom to be all the points that lie nearest to it. With touching spheres as the atoms, it would be +0.017 meV per magnetic atom, in place of −0.009.", "In its projected form, r²SCAN sees the spin density only along the direction that is being tested, so a tilt of the spins away from that direction has no exchange field.", "The finest k-mesh has 600 points, with a smearing of 0.05 eV. The directions are compared by their free energies at that smearing. The PAW data and the cutoff, of 594 eV, are the defaults of the DFT code.", "The remaining notes are on the crystal's structure and ground state.", "The lowest calculated mixture of competing phases rests on the fitted energy of Cr, with which that metal's compounds are usually off by 0.1 eV for each of its atoms, and seldom by over 0.3. Alloys and other metal-rich compounds of Cr are left out in r²SCAN+U, and one of them might lower the mixture."]}, "run_times": {"this_property": ["r²SCAN single point (28 atoms, 75 k-points, spin-polarised): 53 s on 8 vCPUs (Intel Xeon).", "NumPy and SciPy, dipolar sum over the spin density: 35 s on 8 vCPUs (Intel Xeon).", "r²SCAN single point with force-theorem magnetic anisotropy, continued from the converged state (28 atoms, 75 k-points, 600-point k-mesh for the non-self-consistent bands, spin-polarised): 9.0 min on 8 vCPUs (Intel Xeon).", "Together these used 84 vCPU-minutes."]}}